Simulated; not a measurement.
{"formula": "Ca3Ag8", "space_group": "Im-3m", "property": "Bader charges", "method": {"name": "r²SCAN, with Bader's analysis of the density", "program": "our DFT code", "known_error": "In our tests on over 100 crystals, our DFT code's and VASP's mean charges of an element differed by 0.01 e in the median, and by about 0.3 e at most, in perchlorates, where our DFT code's match a calculation with all the electrons."}, "notes": ["Sites are numbered by element in the order of the structure's list, and are given only where an element's atoms differ by 0.05 e or more.", "A Bader charge is not an oxidation state: in a salt it's usually smaller, and in an alloy it also counts how the atoms share the space.", "Our own script averages the atoms' charges, and gives any maximum of the density on a bond between two like atoms of a non-metal or metalloid to those atoms.", "Electrons between the atoms, as in an electride, count as an atom's unless the density has a maximum there."], "structure": {"cell": {"a": 9.919}, "sites": [["Ca", "12e", 0.2825, 0, 0], ["Ag", "8c", 0.25, 0.25, 0.25], ["Ag", "24h", 0, 0.3393, 0.3393]], "relaxed_in": "r²SCAN", "starting_structure": "a calculated one from the Materials Project"}, "values": {"mean_charges_e": {"Ca": 1.33, "Ag": -0.46}, "charges_of_unlike_sites_e": {"Ag1": -0.61, "Ag2": -0.41}, "mean_basin_volumes_Å3": {"Ca": 16.9, "Ag": 23.3}, "electrons_outside_the_atoms_per_formula_unit": 0.34}, "ground_state": {"method": "r²SCAN", "program": "our DFT code", "energy_above_hull_meV_per_atom": 38, "magnetic_order": "none"}, "notes_on_the_results": {"notes": ["The density has maxima away from the nuclei, whose 0.34 electrons per formula unit belong to no atom.", "The basins leave out 3% of the cell, where the density is under 0.001 electrons per bohr³ or belongs to no atom."]}, "run_times": {"this_property": ["Our DFT code, r²SCAN single point with Bader charges (22 atoms, 6×6×6 k-mesh): 54 s on 4 vCPUs (AMD EPYC)."]}}